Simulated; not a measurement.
{"formula": "SrScPt2", "space_group": "P4/mmm", "property": "plasma frequency and Fermi velocity", "method": {"name": "r²SCAN", "program": "The DFT code and BoltzTraP2 26.3.1", "known_error": "In our tests on 28 metals, its plasma frequencies missed the measured ones by 13% in the median and were mostly too high, most of all in the magnets Fe and FeSn, at 1.7 and 2.6 times the measured."}, "notes": ["BoltzTraP2 interpolated the bands from 228 irreducible k-points. The sums over the Fermi surface are at 300 K, without spin–orbit coupling. The plasma frequency is Drude's, unscreened. All electrons are taken to have one mean free path λ, which isn't calculated. Correlations that make electrons heavier are left out."], "structure": {"cell": {"a": 3.393, "c": 7.255}, "sites": [["Sr", "1a", 0, 0, 0], ["Sc", "1b", 0, 0, 0.5], ["Pt", "2h", 0.5, 0.5, 0.2987]], "relaxed_in": "r²SCAN", "starting_structure": "a calculated one from the Alexandria database"}, "values": {"plasma_frequency_eV": 5.59, "rms_fermi_velocity_1e5_m_per_s": 7.06, "resistivity_times_mean_free_path_1e-16_ohm_m2": 11.8, "lowest_plasma_frequency_eV": 5.31, "highest_plasma_frequency_eV": 5.72, "resistivity_times_mean_free_path_along_best_axis_1e-16_ohm_m2": 11.7, "resistivity_times_mean_free_path_along_worst_axis_1e-16_ohm_m2": 12.0}, "ground_state": {"method": "r²SCAN", "program": "dft", "energy_above_hull_meV_per_atom": 50, "magnetic_order": "none"}, "notes_on_the_results": {"notes": ["The plasma frequency is 5.72 eV in the ab plane and 5.31 along c, with a root mean square of 5.59. On their own k-mesh, these sums have 0.50 states per eV and atom at the Fermi level.", "The resistivity times λ is 11.7 × 10⁻¹⁶ Ω m² in the ab plane and 12.0 along c, with a harmonic mean of 11.8."]}, "run_times": {"this_property": ["r²SCAN single point with band energies, 3 runs (4 atoms, 512 k-points): from 9 s (bands at 105 k-points) to 10 s (bands at 320 k-points) on 4 vCPUs (AMD EPYC), summing to 29 s.", "BoltzTraP2, band interpolation and Boltzmann transport, 2 runs (4 atoms, 5 bands): 11 s (105 irreducible k-points) and 11 s (228 irreducible k-points) on 4 vCPUs (AMD EPYC).", "Together these used 3.4 vCPU-minutes."]}}